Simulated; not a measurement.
{"formula": "Mg4Pd", "space_group": "I4_1/a", "property": "electric field gradients and quadrupole couplings", "method": {"name": "r²SCAN", "program": "dft", "known_error": "In our tests on 74 crystals, 83 quadrupole couplings of various elements lay typically 10% from the measured ones, and within 25% four times in five, though small ones can be far off."}, "notes": ["The gradients are for atoms at rest. Vzz is the tensor's principal value of largest size. A coupling is the size of eQVzz/h, for the isotope's tabulated quadrupole moment Q (Stone, IAEA, INDC(NDS)-0833, 2021)."], "caution": "Some of these results are doubtful; see the notes after them.", "values": {"sites": {"Mg": {"Vzz_1e21_V_per_m2": 1.53, "asymmetry": 0.16, "Vzz_axis": "at 86° to its shortest bond (to Pd)", "isotope": "25Mg", "quadrupole_coupling_size_MHz": 7.34, "highest_NQR_line_MHz": 2.19}, "Pd": {"Vzz_1e21_V_per_m2": null}}}, "structure": {"origin_choice": 2, "cell": {"a": 5.697, "c": 12.827}, "sites": [["Mg", "16f", 0.1412, 0.0085, 0.2955], ["Pd", "4a", 0, 0.25, 0.125]], "relaxed_in": "r²SCAN", "starting_structure": "a calculated one from the Alexandria database"}, "ground_state": {"method": "r²SCAN", "program": "dft", "energy_above_hull_meV_per_atom": 74, "magnetic_order": "none"}, "notes_on_the_results": {"notes": ["In 10²¹ V/m², Vzz comes out as +0.06 (asymmetry 0.00) at Pd. That isn't given as a value, since it changes much with the k-points."]}, "run_times": {"this_property": ["r²SCAN single point with electric field gradients, 2 runs (10 atoms): 11 s (972 k-points) and 18 s (2,000 k-points) on 16 vCPUs (AMD EPYC)."]}}